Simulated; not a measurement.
{"formula": "HfNb2Ru5B2", "space_group": "Cmmm", "property": "electric field gradients and quadrupole couplings", "method": {"name": "r²SCAN", "program": "dft", "known_error": "In our tests on 74 crystals, 83 quadrupole couplings of various elements lay typically 10% from the measured ones, and within 25% four times in five, though small ones can be far off."}, "notes": ["The gradients are for atoms at rest. Vzz is the tensor's principal value of largest size. A coupling is the size of eQVzz/h, for the isotope's tabulated quadrupole moment Q (Stone, IAEA, INDC(NDS)-0833, 2021). A site's number counts its element's sites in the structure's order.", "Spin–orbit coupling is left out, which can move the gradients at and beside Hf. In our tests it moved some heavy elements' by next to nothing, and Bi's in Bi₂Se₃ by over half."], "caution": "Some of these results are doubtful; see the notes after them.", "values": {"sites": {"Hf": {"Vzz_1e21_V_per_m2": -4.86, "asymmetry": 0.05, "isotope": "177Hf", "quadrupole_coupling_size_MHz": 396, "highest_NQR_line_MHz": 84.8}, "Nb1": {"Vzz_1e21_V_per_m2": -1.92, "asymmetry": 0.02, "isotope": "93Nb", "quadrupole_coupling_size_MHz": 14.9, "highest_NQR_line_MHz": 2.48}, "Nb2": {"Vzz_1e21_V_per_m2": -2.29, "asymmetry": 0.63, "isotope": "93Nb", "quadrupole_coupling_size_MHz": 17.7, "highest_NQR_line_MHz": 2.85}, "Ru1": {"Vzz_1e21_V_per_m2": 9.18, "asymmetry": 0.57, "isotope": "101Ru", "quadrupole_coupling_size_MHz": 102, "highest_NQR_line_MHz": 29.0}, "Ru2": {"Vzz_1e21_V_per_m2": 7.28, "asymmetry": 0.7, "isotope": "101Ru", "quadrupole_coupling_size_MHz": 80.9, "highest_NQR_line_MHz": 22.5}, "Ru3": {"Vzz_1e21_V_per_m2": -4.53, "asymmetry": 0.72, "isotope": "101Ru", "quadrupole_coupling_size_MHz": 50.4, "highest_NQR_line_MHz": 14.0}, "Ru4": {"Vzz_1e21_V_per_m2": 3.05, "asymmetry": 0.7, "isotope": "101Ru", "quadrupole_coupling_size_MHz": 34.0, "highest_NQR_line_MHz": 9.44}, "B1": {"Vzz_1e21_V_per_m2": 0.1, "asymmetry": 0.92, "Vzz_axis": "along a", "isotope": "11B", "quadrupole_coupling_size_MHz": 0.103, "highest_NQR_line_MHz": 0.058}, "B2": {"Vzz_1e21_V_per_m2": -0.08, "asymmetry": 0.27, "Vzz_axis": "along c", "isotope": "11B", "quadrupole_coupling_size_MHz": 0.08, "highest_NQR_line_MHz": 0.04}}}, "structure": {"cell": {"a": 13.291, "b": 13.288, "c": 3.051}, "sites": [["Hf", "4g", 0.1757, 0, 0], ["Nb", "4e", 0.25, 0.25, 0], ["Nb", "4i", 0, 0.3241, 0], ["Ru", "2c", 0.5, 0, 0.5], ["Ru", "2d", 0, 0, 0.5], ["Ru", "8q", 0.1046, 0.1785, 0.5], ["Ru", "8q", 0.1745, 0.3938, 0.5], ["B", "4g", 0.3785, 0, 0], ["B", "4i", 0, 0.1215, 0]], "relaxed_in": "r²SCAN", "starting_structure": "a guess, made by putting other elements into another crystal's structure, and relaxing or resizing it with learned potentials"}, "ground_state": {"method": "r²SCAN", "program": "dft", "energy_above_hull_meV_per_atom": 0, "magnetic_order": "none"}, "notes_on_the_results": {"notes": ["By Löwdin's projections, B1's p orbital along the axis of Vzz holds 0.88 electrons, and the two across it 0.87 each on average; B2's p orbital along the axis of Vzz holds 0.84 electrons, and the two across it 0.89 each on average. These counts move charge from anions to cations, so they compare only between sites with like neighbours, and to about 0.03 electron. In our tests an imbalance of under 0.2 electron followed the gradient poorly.", "At Hf, Nb1, Nb2, Ru1, Ru2, Ru3 and Ru4, a coarser mesh of k-points may change the gradient by up to a quarter, or by 0.04 × 10²¹ V/m² where it is small.", "Where the asymmetry is near 1, Vzz's sign and axis say little."]}, "run_times": {"this_property": ["r²SCAN single point with electric field gradients, 2 runs (20 atoms): 19 s (324 k-points) and 34 s (704 k-points) on 16 vCPUs.", "r²SCAN single point (20 atoms, 324 k-points): 32 s on 16 vCPUs (AMD EPYC).", "Together these used 23 vCPU-minutes."]}}